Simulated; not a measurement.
{"formula": "Cd2Sn2SbP3", "space_group": "C2", "property": "point defect", "of": {"defect": "Sb vacancy"}, "method": {"name": "HSE06 supercell at one k-point, with the atoms held where r²SCAN+rVV10 left them after a search in PBEsol, and corrected for its size", "program": "VASP 6.6.1, with our DFT code for the band gap and the permittivities, and pydefect 0.10.1 for the correction", "known_error": "Seven anion vacancies' levels were 0.5 eV from measured ones on average."}, "notes": ["Charges from +3 to −1 were calculated, in a supercell of 48 atoms whose images lie 11.3 Å apart. There, at one mean-value k-point, away from Γ, VASP relaxed twelve defect structures with PBEsol, and then, with r²SCAN+rVV10, the best at each charge that the defect held. A relaxation stops, often at its first step in the second functional, once it is predicted to gain under 4 meV more in the first or 8 meV in the second, and that gain is counted. One that runs out of steps may have up to 50 meV left. The size correction (after Kumagai and Oba) uses a static permittivity of 13.3 to 14.7 by axis, from our DFT code's perturbation theory with r²SCAN. That functional gives this crystal a direct gap of only 0.48 eV, so the permittivity is a rough one, from a coarse k-mesh that avoids the points of high symmetry."], "caution": "Some of these results are doubtful; see the notes after them.", "values": {"host_band_gap_eV": 0.8, "stable_charges": null, "transition_levels": [{"charges": "+1/0", "above_valence_band_eV": null, "below_conduction_band_eV": null}, {"charges": "0/-1", "above_valence_band_eV": null, "below_conduction_band_eV": null}]}, "structure": {"cell": {"a": 13.273, "b": 6.029, "c": 6.097, "beta": 116.65}, "sites": [["Cd", "4c", 0.1358, 0, 0.8632], ["Sn", "4c", 0.1286, 0.5332, 0.3909], ["Sb", "2a", 0, 0.2603, 0], ["P", "2b", 0, 0.7672, 0.5], ["P", "4c", 0.2505, 0.2739, 0.7393]], "relaxed_in": "r²SCAN+rVV10", "starting_structure": "a calculated one from the Open Quantum Materials Database"}, "ground_state": {"method": "r²SCAN+rVV10", "program": "our DFT code", "energy_above_hull_meV_per_atom": 25, "magnetic_order": "none"}, "notes_on_the_results": {"notes": ["VASP then ran HSE06 on three of the defect's structures and on the perfect cell, with the atoms held. Those are the states that were stable in r²SCAN or might become so, and the hybrid hasn't tested any other charge. The valence-band top is the perfect cell's highest level, moved by r²SCAN's step from its k-point to the true top, and the gap of 0.8 eV is HSE06's by our DFT code. These values leave out spin–orbit coupling, which narrows the ground state's gap by 0.05 eV.", "A carrier is widely spread in the hybrid. In so small a cell its exchange with itself and the size correction then make its level too deep, so that isn't settled. In our tests such acceptors came out 0.15 to 0.35 eV deeper than measured.", "As the Fermi level rises through the gap, the defect's charge seems to go from +1 to 0, then −1. (+1/0) isn't settled, and came out 0.17 eV above the valence-band top and 0.63 eV below the conduction-band bottom. (0/−1) isn't settled, and came out 0.46 eV above the valence-band top and 0.34 eV below the conduction-band bottom.", "Counting from the valence-band top, the study from r²SCAN+rVV10's energies, in the same gap, has (0/−1) at 0.24 eV.", "At a charge of +1, its 2 nearest Sn (at first 2.77 Å away) move about 0.45 Å inwards, and its 2 nearest Cd (at first 2.78 Å away) move about 0.15 Å outwards. At a charge of 0, with one unpaired electron and 43% of the atoms' spin on two Sn, its 2 nearest Sn (at first 2.77 Å away) move about 0.5 Å inwards, and its 2 nearest Cd (at first 2.78 Å away) move about 0.1 Å outwards. At a charge of −1, its 2 nearest Sn (at first 2.77 Å away) move about 0.55 Å inwards, and its 2 nearest Cd (at first 2.78 Å away) move about 0.05 Å outwards.", "At a charge of +1 and 0 a carrier has a wide orbital, which in so small a cell gains up to 0.10 eV too much by exchange with itself, so it may be bound that much less.", "The study in r²SCAN has these doubts, which the hybrid hasn't tested. With the Fermi level at the conduction-band bottom, P on Sb's site and a distant vacancy of P together cost 0.7 eV less, so there this vacancy may turn into such a pair.", "The remaining notes are on the crystal's structure and ground state.", "In r²SCAN+rVV10, a gap as narrow as this crystal's is often half the real one, or less."]}, "run_times": {"this_property": ["Our DFT code, r²SCAN single point, 2 runs (8 atoms): 21 s (50 k-points) and 29 s (200 k-points) on 4 vCPUs.", "Our DFT code, r²SCAN single point with band energies, 2 runs (8 atoms, 120 k-points): 11 s (bands at 5 k-points) and 71 s (bands at 180 k-points) on 4 vCPUs.", "Our DFT code, HSE06 single point with band energies (8 atoms, 75 k-points, bands at 1 k-point): 83 s on 16 vCPUs (AMD EPYC).", "Our DFT code, r²SCAN single point with band energies (8 atoms, 5×5×5 k-mesh, bands at 4 k-points): 10 s on 4 vCPUs (AMD EPYC 9R45).", "Our DFT code, r²SCAN DFPT permittivity and Born charges with their ground state (8 atoms, 48 k-points): 8.2 min on 4 vCPUs (Intel Xeon Platinum 8488C).", "Our DFT code, r²SCAN DFPT Γ-point phonons with their ground state (8 atoms, 48 k-points): 40 min on 4 vCPUs (Intel Xeon 6975P-C).", "pydefect, finite-size charge corrections, 13 runs: 2 to 3 s each on 4 vCPUs, summing to 28 s.", "Its runs, timed or not, include those on the perfect crystal, and the semilocal search for the defect's structures."]}}